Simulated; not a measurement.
{"formula": "Ca6GaAl", "space_group": "I4/mmm", "property": "optical response and colour of a metal", "method": {"name": "r²SCAN", "program": "dft", "known_error": "In our tests on 21 metals, its reflectance near 633 nm missed the measured one by 4 percentage points in the median, but by 19 to 28 in copper, TiN and AuAl₂, and in an earlier test by 38 in VN."}, "notes": ["The spectrum is that of independent particles, without local fields or spin–orbit coupling. The free electrons' damping isn't calculated, but taken as 0.1 eV. The transitions between bands are smeared by 0.1 eV, and their lifetimes, which would smooth peaks and dips, are left out.", "A reflectance is a flat surface's at normal incidence, and the colour is that of its mirror reflection in daylight. They and ε are means over polarisations. The film is free-standing and has that mean ε, and the sunlight is AM1.5G. The sphere is far smaller than the wavelength, and a value for a range is a mean over photon energy. The dip is the lowest clear local minimum from 390 to 750 nm, and its place is only rough.", "The lowest plasmon is taken as the first energy at which ε₁ rises through zero with an ε₂ under 2, or under 5 if that zero is sharp. The strongest peak of energy loss can lie far higher. Over 8 eV ε₁ often grazes zero, so the plasmon can be many eV wide, and another zero could have counted. Its energy hasn't been tested against measurement."], "structure": {"cell": {"a": 5.314, "c": 19.109}, "sites": [["Ca", "4e", 0, 0, 0.251], ["Ca", "8g", 0, 0.5, 0.0933], ["Ga", "2a", 0, 0, 0], ["Al", "2b", 0, 0, 0.5]], "relaxed_in": "r²SCAN", "starting_structure": "a calculated one from the Alexandria database"}, "values": {"unscreened_plasma_energy_of_free_electrons_eV": 4.1, "least_unscreened_plasma_energy_over_polarisations_eV": 3.86, "polarisation_of_plasmon_and_onset": "along c", "lowest_plasmon_eV": 10.13, "interband_onset_eV": null, "reflectance_percent": {"450 nm": 43, "550 nm": 65, "633 nm": 73, "650 nm": 74}, "permittivity_at_633_nm": {"ε1": -8.9, "ε2": 5.6}, "dip_in_reflectance": {"wavelength_nm": 420, "reflectance_percent": 38}, "interband_ε2": {"0.5 eV": 67, "0.75 eV": 43, "1 eV": 27, "1.25 eV": 17, "1.5 eV": 11, "2 eV": 5.1, "3 eV": 4.6, "5 eV": 3.5}, "plasmonic_quality_−ε1/ε2_at_633_nm": 1.6, "colour_CIELAB": {"L*": 85, "a*": 0, "b*": 20, "C*": 20}, "sunlight_absorbed_by_an_opaque_piece_percent": 30, "daylight_through_a_10_nm_film_percent": 58, "width_of_hyperbolic_range_eV": 0.0, "absorption_of_a_small_sphere_in_water_um2_per_um3": {"400 to 700 nm": 49, "700 to 1350 nm": 5.3}, "mean_interband_ε2_from_800_to_2500_nm": 31}, "ground_state": {"method": "r²SCAN", "program": "dft", "energy_above_hull_meV_per_atom": 66, "magnetic_order": "none"}, "notes_on_the_results": {"notes": ["The free electrons' plasma energy is 4.10 eV (3.9 across c and 4.6 along c). The plasmon is given for light polarised along c, where the crystal conducts best. That polarisation's ε₁ first rises through zero at 4.47 eV, but with an ε₂ of 2.5 that is too damped to count as a plasmon. With such a loss a zero counts only if its width is under a fifth of its energy, and this one's width is 1.49 eV. The lowest zero that is sharp, or has little loss, is the plasmon at 10.13 eV.", "Up to 8 eV, the mean ε₂ of the transitions between bands has local peaks of 4.8 at 3.2 eV and 3.5 at 5.0 eV. For light polarised along c, the ε₂ of the transitions between bands is already over 1 at 0.3 eV, the lowest energy that is looked at, so no onset is given. A clear window, in which it stays under 1 just above the plasmon, is looked for only where the plasmon lies under 5 eV.", "At 633 nm, depending on the polarisation, it reflects 75% across c and 69% along c, a contrast of 6 points.", "Between 0.5 and 5 eV, a small sphere of it in water absorbs with its most prominent peak at 4.40 eV, where its cross-section for each volume is 104 μm² per μm³ and ε is −1.8 + 2.9i for the polarisation that absorbs most. The sphere's plasmon needs ε₁ near −3.5 and a small ε₂.", "From 4.48 eV to 5.06 eV, ε₁ is negative for one polarisation and positive for another. But to count as hyperbolic it has to be larger in size than ε₂ in both, and no such range is 0.05 eV wide. Within that stretch it comes nearest at 4.71 eV, where ε is −0.69 + 2.7i across c and 0.72 + 2.8i along c."]}, "run_times": {"this_property": ["r²SCAN single point with independent-particle optics (8 atoms, 243 k-points, 141 bands, k·p interpolation between the k-points): 74 s on 4 vCPUs (AMD EPYC)."]}}